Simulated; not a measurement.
{"series": "Loss of an alkene from NEt2 in Ge(NEt2)Z3, in the gas", "what_changes": "the ligand Z, which stays", "about": "These values are gathered from the members' own records, and the series may have further members that aren't given here. A pair of members is compared in the methods that have both. The methods disagree on it if two put it in opposite orders, each by more than any stated margin, and it's otherwise too close to tell if one is within that margin. Signs are counted likewise. A percentage is null where the mean size is within the margin. Agreement between methods doesn't show that they're right.", "quantities": [{"quantity": "the reaction's enthalpy at 298 K, in kJ/mol", "methods_and_checks": ["Single points, in Gaussian bases, on PBE0-D3(BJ) structures, with shared vibrational and spin–orbit terms. CCSD(T) is in a triple-zeta basis, with MP2's correction to quadruple zeta. A member may never have been made. The check that follows covers only the members that are marked as within it. On 16 measured enthalpies of reductive elimination (of H2, CH4, SiH4 or a halogen, mostly from groups 13 and 14), ωB97M-V is off by a mean of 11 kJ/mol (3.7%), and passes the marks that were set beforehand."], "members": [{"member": "GeH3(NEt2) (Z = H)", "ωB97M-V": 72.9, "PBE0-D3(BJ)": 85.4, "r²SCAN-D4": 76.5, "ωB97M(2)": 74.6, "CCSD(T)": 69.9}, {"member": "GeMe3(NEt2) (Z = Me)", "ωB97M-V": 73.3, "PBE0-D3(BJ)": 85.5, "r²SCAN-D4": 75.7, "ωB97M(2)": 74.5, "CCSD(T)": 69.8}, {"member": "GeCl3(NEt2) (Z = Cl)", "ωB97M-V": 75.7, "PBE0-D3(BJ)": 88.8, "r²SCAN-D4": 78.8, "ωB97M(2)": 78.1, "CCSD(T)": 73.6}, {"member": "Ge(NEt2)4 (Z = NEt2, diethylamido)", "ωB97M-V": 74.3, "PBE0-D3(BJ)": 84.5, "r²SCAN-D4": 74.5, "ωB97M(2)": 73.7}], "agreement": {"margin": 4.0, "all methods": {"on_each_member's_sign": {"agree": 4, "disagree": 0}, "on_each_pair's_order": {"agree": 0, "disagree": 0, "too_close_to_tell": 6}}, "PBE0-D3(BJ) against ωB97M-V": {"on_each_member's_sign": {"agree": 4, "disagree": 0}, "on_each_pair's_order": {"agree": 0, "disagree": 0, "too_close_to_tell": 6}, "mean_difference": 12.0, "mean_absolute_difference_as_percent_of_the_mean_size": 16.2, "mean_absolute_difference_in_changes_between_members_as_percent_of_their_mean_size": null}, "r²SCAN-D4 against ωB97M-V": {"on_each_member's_sign": {"agree": 4, "disagree": 0}, "on_each_pair's_order": {"agree": 0, "disagree": 0, "too_close_to_tell": 6}, "mean_difference": 2.32, "mean_absolute_difference_as_percent_of_the_mean_size": 3.1, "mean_absolute_difference_in_changes_between_members_as_percent_of_their_mean_size": null}, "ωB97M(2) against ωB97M-V": {"on_each_member's_sign": {"agree": 4, "disagree": 0}, "on_each_pair's_order": {"agree": 0, "disagree": 0, "too_close_to_tell": 6}, "mean_difference": 1.17, "mean_absolute_difference_as_percent_of_the_mean_size": 2.0, "mean_absolute_difference_in_changes_between_members_as_percent_of_their_mean_size": null}, "CCSD(T) against ωB97M-V": {"on_each_member's_sign": {"agree": 3, "disagree": 0}, "on_each_pair's_order": {"agree": 0, "disagree": 0, "too_close_to_tell": 3}, "mean_difference": -2.87, "mean_absolute_difference_as_percent_of_the_mean_size": 3.9, "mean_absolute_difference_in_changes_between_members_as_percent_of_their_mean_size": null}}}, {"quantity": "the saddle point's enthalpy over the separate reactants at 298 K, in kJ/mol", "methods_and_checks": ["Single points, in Gaussian bases, on PBE0-D3(BJ) structures, with shared vibrational and spin–orbit terms. CCSD(T) is in a triple-zeta basis, with MP2's correction to quadruple zeta. A member may never have been made. The check that follows covers only the members that are marked as within it. A check on 9 measured activation energies (of β-hydride elimination from alkyls of B, Al and Ga, and of the decay of SiH4, Si2H6 and GeH4) missed its marks, as only 5 gave a saddle in PBE0. With ωB97M-V added for such saddles, 9 of the same cases give one, and ωB97M-V is off by a mean of 10 kJ/mol (6.3%), and most on Si2H6, whose saddle lies under its products. Its changes between like molecules are 83% off, and too few are clear for a verdict."], "members": [{"member": "GeH3(NEt2) (Z = H)", "ωB97M-V": 267.2, "PBE0-D3(BJ)": 259.8, "r²SCAN-D4": 253.6, "ωB97M(2)": 267.9, "CCSD(T)": 266.5}, {"member": "GeMe3(NEt2) (Z = Me)", "ωB97M-V": 257.4, "PBE0-D3(BJ)": 252.1, "r²SCAN-D4": 247.5, "ωB97M(2)": 259.5, "CCSD(T)": 258.2}, {"member": "GeCl3(NEt2) (Z = Cl)", "ωB97M-V": 300.0, "PBE0-D3(BJ)": 284.9, "r²SCAN-D4": 269.2, "ωB97M(2)": 300.2, "CCSD(T)": 298.7}, {"member": "Ge(NEt2)4 (Z = NEt2, diethylamido)", "ωB97M-V": 268.7, "PBE0-D3(BJ)": 263.5, "r²SCAN-D4": 258.6, "ωB97M(2)": 270.0}], "agreement": {"margin": 4.0, "all methods": {"on_each_member's_sign": {"agree": 4, "disagree": 0}, "on_each_pair's_order": {"agree": 5, "disagree": 0, "too_close_to_tell": 1}}, "PBE0-D3(BJ) against ωB97M-V": {"on_each_member's_sign": {"agree": 4, "disagree": 0}, "on_each_pair's_order": {"agree": 5, "disagree": 0, "too_close_to_tell": 1}, "mean_difference": -8.25, "mean_absolute_difference_as_percent_of_the_mean_size": 3.0, "mean_absolute_difference_in_changes_between_members_as_percent_of_their_mean_size": 24.6}, "r²SCAN-D4 against ωB97M-V": {"on_each_member's_sign": {"agree": 4, "disagree": 0}, "on_each_pair's_order": {"agree": 5, "disagree": 0, "too_close_to_tell": 1}, "mean_difference": -16.1, "mean_absolute_difference_as_percent_of_the_mean_size": 5.9, "mean_absolute_difference_in_changes_between_members_as_percent_of_their_mean_size": 51.2}, "ωB97M(2) against ωB97M-V": {"on_each_member's_sign": {"agree": 4, "disagree": 0}, "on_each_pair's_order": {"agree": 5, "disagree": 0, "too_close_to_tell": 1}, "mean_difference": 1.08, "mean_absolute_difference_as_percent_of_the_mean_size": 0.4, "mean_absolute_difference_in_changes_between_members_as_percent_of_their_mean_size": 4.9}, "CCSD(T) against ωB97M-V": {"on_each_member's_sign": {"agree": 3, "disagree": 0}, "on_each_pair's_order": {"agree": 3, "disagree": 0}, "mean_difference": -0.4, "mean_absolute_difference_as_percent_of_the_mean_size": 0.3, "mean_absolute_difference_in_changes_between_members_as_percent_of_their_mean_size": 4.9}}}]}